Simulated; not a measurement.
{"formula": "CoPd2Pt2", "space_group": "I4/mmm", "property": "magnetic moments under pressure", "method": {"name": "r²SCAN, from cells of slightly less and more volume with the shape and atoms relaxed, at 0 K", "program": "dft", "known_error": "In our tests of r²SCAN on three strongly magnetic metals, the net moment's fall with pressure was within 12% of the measured one in two of them, but three times too small in YFe₂, and in 29 crystals whose d ln m/d ln V was 1 or more, another meta-GGA found no magnetic order in half, and typically differed by a factor of two in the rest."}, "notes": ["The values leave out spin–orbit coupling.", "The remaining notes are on the crystal's structure and ground state.", "r²SCAN can give a metal moments that are too large, or that the real one lacks, and can choose the wrong order."], "structure": {"cell": {"a": 2.717, "c": 19.456}, "sites": [["Co", "2a", 0, 0, 0], ["Pd", "4e", 0, 0, 0.1977], ["Pt", "4e", 0, 0, 0.4081]], "relaxed_in": "r²SCAN", "starting_structure": "a calculated one from the Alexandria database"}, "values": {"log_moment_slope_with_log_volume": -0.1, "hydrostatic_bulk_modulus_GPa": 213}, "ground_state": {"method": "r²SCAN", "program": "dft", "energy_above_hull_meV_per_atom": 0, "magnetic_order": "ferromagnetic"}, "notes_on_the_results": {"notes": ["With 2% less and more volume (steps of 0.02 in ln V), and the shape and atoms relaxed, in the same magnetic order, the pressure changes by +4.51 and −4.02 GPa, which is a bulk modulus of 213 GPa. Each 1% of volume changes a by 0.29% and c by 0.43%.", "The integral of the spin density's size, which is 0.74 μB per atom, changes by +0.08% when squeezed and by −0.31% when stretched, so d ln m/d ln V is −0.10. The net moment changes by +0.004 and −0.011 μB per formula unit."]}, "run_times": {"this_property": ["r²SCAN relaxation in a fixed cell, 5 runs (5 atoms, 1,323 k-points, spin-polarised): from 14 s (1 step) to 23 s (3 steps) on 16 vCPUs (AMD EPYC), summing to 91 s."]}}